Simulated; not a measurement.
{"series": "Single impacts of Ar at 50 eV on amorphous SiO₂, at 55° from the normal, aimed at point 2 of an evenly scattered sequence", "what_changes": "the surface's ending or coverage, and with it the atoms at the aim", "about": "These values are gathered from the members' own records, and the series may have further members that aren't given here. A pair of members is compared in the methods that have both. The methods disagree on it if two put it in opposite orders, each by more than any stated margin, and it's otherwise too close to tell if one is within that margin. Signs are counted likewise. A percentage is null where the mean size is within the margin. Agreement between methods doesn't show that they're right.", "quantities": [{"quantity": "the projectile's greatest depth beneath the top layer of Si atoms, in Å", "methods_and_checks": ["Each value is from one trajectory of a neutral atom into a slab at rest, by Born–Oppenheimer dynamics in VASP in the functional that is named. It hasn't been checked against measurements. That layer's height is the one above which the slab at rest has about one such atom per 30 Å²."], "members": [{"member": "a rearranged form of amorphous SiO₂ with F", "note": "Its highest Si, which is bonded to 3 O and 1 F, lies 1.1 Å above that layer, and its highest atom of any kind 2.3 Å. Its own record lists a doubt.", "r²SCAN": -0.76}, {"member": "amorphous SiO₂ with 1.4 free OH per nm²", "note": "In r²SCAN it was still inside the slab, and might yet have gone deeper. Its highest Si, which is bonded to 4 O, lies 0.7 Å above that layer, and its highest atom of any kind 1.8 Å. The run in r²SCAN was stopped early, at 216 fs. Its own record lists a doubt.", "r²SCAN": 2.66}]}, {"quantity": "the greatest kinetic energy of any of the slab's atoms, in eV", "methods_and_checks": ["Each value is from one trajectory of a neutral atom into a slab at rest, by Born–Oppenheimer dynamics in VASP in the functional that is named. It hasn't been checked against measurements."], "members": [{"member": "a rearranged form of amorphous SiO₂ with F", "note": "Its own record lists a doubt.", "r²SCAN": 14.06}, {"member": "amorphous SiO₂ with 1.4 free OH per nm²", "note": "The run in r²SCAN was stopped early, at 216 fs. Its own record lists a doubt.", "r²SCAN": 15.23}]}, {"quantity": "the potential energy at the step with the greatest force on the projectile, in eV", "methods_and_checks": ["Single points in VASP on structures from one r²SCAN trajectory for each member, counted from the slab at rest and the projectile far away. All the methods share those structures, and what an impact leaves is partly chance, so their agreement doesn't make a jump between members a trend. No such energy has been checked against a measurement."], "members": [{"member": "a rearranged form of amorphous SiO₂ with F", "note": "Its own record lists a doubt.", "r²SCAN": 14.13, "r²SCAN+rVV10": 13.98, "PBEsol": 13.37, "RPBE": 14.62}, {"member": "amorphous SiO₂ with 1.4 free OH per nm²", "note": "The run in r²SCAN was stopped early, at 216 fs. Its own record lists a doubt.", "r²SCAN": 11.86, "r²SCAN+rVV10": 11.73, "PBEsol": 11.22, "RPBE": 12.32}], "agreement": {"margin": 0.2, "all methods": {"on_each_member's_sign": {"agree": 2, "disagree": 0}, "on_each_pair's_order": {"agree": 1, "disagree": 0}}, "r²SCAN+rVV10 against r²SCAN": {"on_each_member's_sign": {"agree": 2, "disagree": 0}, "on_each_pair's_order": {"agree": 1, "disagree": 0}, "mean_difference": -0.14, "mean_absolute_difference_as_percent_of_the_mean_size": 1.1, "mean_absolute_difference_in_changes_between_members_as_percent_of_their_mean_size": 0.9}, "PBEsol against r²SCAN": {"on_each_member's_sign": {"agree": 2, "disagree": 0}, "on_each_pair's_order": {"agree": 1, "disagree": 0}, "mean_difference": -0.7, "mean_absolute_difference_as_percent_of_the_mean_size": 5.4, "mean_absolute_difference_in_changes_between_members_as_percent_of_their_mean_size": 5.3}, "RPBE against r²SCAN": {"on_each_member's_sign": {"agree": 2, "disagree": 0}, "on_each_pair's_order": {"agree": 1, "disagree": 0}, "mean_difference": 0.475, "mean_absolute_difference_as_percent_of_the_mean_size": 3.7, "mean_absolute_difference_in_changes_between_members_as_percent_of_their_mean_size": 1.3}}}]}